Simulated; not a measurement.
{"formula": "K2Mn3(SO4)3(OH)2·2H2O", "space_group": "Cmc2_1", "property": "electric field gradients and quadrupole couplings", "method": {"name": "r²SCAN+U (U = 1.7 eV on Mn)", "program": "dft", "known_error": "In our tests on 74 crystals, none a known magnet or with a U, 83 quadrupole couplings lay typically 10% from the measured ones, but small ones can be far off, and in four salts with nearly degenerate d orbitals Fe's Mössbauer splittings were mostly 1.6 to 3 times too large."}, "notes": ["The gradients are for atoms at rest. Vzz is the tensor's principal value of largest size. A coupling is the size of eQVzz/h, for the isotope's tabulated quadrupole moment Q (Stone, IAEA, INDC(NDS)-0833, 2021). A site's number counts its element's sites in the structure's order.", "The gradients are those of the magnetic state, whose order, uneven filling of the orbitals or slight distortion can give a site a gradient or an asymmetry that the structure's symmetry forbids. Where it makes a site's atoms differ, the largest is given. An NQR line leaves out the hyperfine field of that order, which would split it.", "Our tests had no ²H. Where water or a CH₃, NH₃ or NH₄ group turns, a measured coupling is an average, and can be far smaller.", "The remaining notes are on the crystal's structure and ground state.", "In our tests on oxides of divalent Mn or Ni, the gap in r²SCAN with a U was mostly too narrow, by up to 1.8 eV.", "r²SCAN+U can choose the wrong magnetic order, or give one to a crystal that really has none."], "caution": "Some of these results are doubtful; see the notes after them.", "values": {"sites": {"K": {"Vzz_1e21_V_per_m2": 1.48, "asymmetry": 0.54, "isotope": "39K", "quadrupole_coupling_size_MHz": 2.16, "highest_NQR_line_MHz": 1.13}, "Mn1": {"Vzz_1e21_V_per_m2": -1.53, "asymmetry": 0.0, "Vzz_axis": "along b", "isotope": "55Mn", "quadrupole_coupling_size_MHz": 12.2, "highest_NQR_line_MHz": 3.66}, "Mn2": {"Vzz_1e21_V_per_m2": 2.04, "asymmetry": 0.48, "Vzz_axis": "at 77° to its shortest bond (to O)", "isotope": "55Mn", "quadrupole_coupling_size_MHz": 16.3, "highest_NQR_line_MHz": 4.68}, "H1": {"Vzz_1e21_V_per_m2": 4.07, "asymmetry": 0.03, "isotope": "2H", "quadrupole_coupling_size_MHz": 0.281, "highest_NQR_line_MHz": 0.213}, "H2": {"Vzz_1e21_V_per_m2": 4.37, "asymmetry": 0.03, "isotope": "2H", "quadrupole_coupling_size_MHz": 0.302, "highest_NQR_line_MHz": 0.229}, "H3": {"Vzz_1e21_V_per_m2": 3.85, "asymmetry": 0.11, "isotope": "2H", "quadrupole_coupling_size_MHz": 0.266, "highest_NQR_line_MHz": 0.207}, "H4": {"Vzz_1e21_V_per_m2": 3.1, "asymmetry": 0.14, "isotope": "2H", "quadrupole_coupling_size_MHz": 0.214, "highest_NQR_line_MHz": 0.168}, "S1": {"Vzz_1e21_V_per_m2": 0.58, "asymmetry": 0.42, "isotope": "33S", "quadrupole_coupling_size_MHz": 0.981, "highest_NQR_line_MHz": 0.505}, "S2": {"Vzz_1e21_V_per_m2": -0.94, "asymmetry": 0.6, "isotope": "33S", "quadrupole_coupling_size_MHz": 1.57, "highest_NQR_line_MHz": 0.831}, "O1": {"Vzz_1e21_V_per_m2": 13.0, "asymmetry": 0.25, "isotope": "17O", "quadrupole_coupling_size_MHz": 8.06, "highest_NQR_line_MHz": 2.39}, "O2": {"Vzz_1e21_V_per_m2": 13.5, "asymmetry": 0.11, "isotope": "17O", "quadrupole_coupling_size_MHz": 8.36, "highest_NQR_line_MHz": 2.5}, "O3": {"Vzz_1e21_V_per_m2": 11.2, "asymmetry": 0.24, "isotope": "17O", "quadrupole_coupling_size_MHz": 6.94, "highest_NQR_line_MHz": 2.06}, "O4": {"Vzz_1e21_V_per_m2": 11.8, "asymmetry": 0.11, "isotope": "17O", "quadrupole_coupling_size_MHz": 7.27, "highest_NQR_line_MHz": 2.18}, "O5": {"Vzz_1e21_V_per_m2": 13.2, "asymmetry": 0.14, "isotope": "17O", "quadrupole_coupling_size_MHz": 8.17, "highest_NQR_line_MHz": 2.44}, "O6": {"Vzz_1e21_V_per_m2": 13.4, "asymmetry": 0.13, "isotope": "17O", "quadrupole_coupling_size_MHz": 8.32, "highest_NQR_line_MHz": 2.49}, "O7": {"Vzz_1e21_V_per_m2": -13.0, "asymmetry": 0.84, "isotope": "17O", "quadrupole_coupling_size_MHz": 8.03, "highest_NQR_line_MHz": 2.18}, "O8": {"Vzz_1e21_V_per_m2": 13.8, "asymmetry": 0.04, "isotope": "17O", "quadrupole_coupling_size_MHz": 8.57, "highest_NQR_line_MHz": 2.57}, "O9": {"Vzz_1e21_V_per_m2": 13.6, "asymmetry": 0.19, "isotope": "17O", "quadrupole_coupling_size_MHz": 8.42, "highest_NQR_line_MHz": 2.51}, "O10": {"Vzz_1e21_V_per_m2": 13.1, "asymmetry": 0.1, "isotope": "17O", "quadrupole_coupling_size_MHz": 8.12, "highest_NQR_line_MHz": 2.43}}}, "structure": {"cell": {"a": 18.069, "b": 7.731, "c": 9.936}, "sites": [["K", "8b", 0.1924, 0.0452, 0], ["Mn", "4a", 0, 0.1949, 0.2662], ["Mn", "8b", 0.0888, 0.4643, 0.5504], ["H", "4a", 0, 0.1956, 0.5185], ["H", "4a", 0, 0.4748, 0.7653], ["H", "8b", 0.091, 0.1708, 0.7104], ["H", "8b", 0.17, 0.2538, 0.7166], ["S", "4a", 0, 0.1839, 0.9391], ["S", "8b", 0.1786, 0.3002, 0.276], ["O", "4a", 0, 0.0651, 0.056], ["O", "4a", 0, 0.0835, 0.8109], ["O", "4a", 0, 0.3023, 0.4672], ["O", "4a", 0, 0.4528, 0.1861], ["O", "8b", 0.0672, 0.2928, 0.9404], ["O", "8b", 0.1217, 0.1609, 0.2683], ["O", "8b", 0.1281, 0.2289, 0.6558], ["O", "8b", 0.1605, 0.4224, 0.385], ["O", "8b", 0.1818, 0.3922, 0.1446], ["O", "8b", 0.2508, 0.2199, 0.3051]], "relaxed_in": "r²SCAN+U (U = 1.7 eV on Mn)", "starting_structure": "a calculated one from the Materials Project"}, "ground_state": {"method": "r²SCAN+U", "program": "dft", "energy_above_hull_meV_per_atom": 0, "magnetic_order": "ferrimagnetic", "kind_of_order_is_decided_in_this_method": false}, "notes_on_the_results": {"notes": ["By Löwdin's projections, Mn1's d orbitals hold 5.20 electrons, and dxy + dx²−y² − (dxz + dyz)/2 − dz² is 0.00, with z along the axis of Vzz; Mn2's d orbitals hold 5.20 electrons, and dxy + dx²−y² − (dxz + dyz)/2 − dz² is +0.02, with z along the axis of Vzz. These counts move charge from anions to cations, so they compare only between sites with like neighbours, and to about 0.03 electron. A positive imbalance makes Vzz more positive, but uneven p orbitals, which aren't counted, often outweigh it.", "Where the asymmetry is near 1, Vzz's sign and axis say little.", "The remaining notes are on the crystal's structure and ground state.", "The magnetic order is undecided, since the lowest states are too close to rank with confidence.", "The gap depends on the order: in r²SCAN+U and on the same k-points, another state, with opposed spins and no net moment, has a gap that is 0.05 eV wider."]}, "run_times": {"this_property": ["r²SCAN+U single point with electric field gradients (60 atoms, 72 k-points, spin-polarised): 1.9 min on 16 vCPUs (AMD EPYC).", "r²SCAN+U single point (60 atoms, 72 k-points, spin-polarised): 3.3 min on 16 vCPUs (AMD EPYC).", "Together these used 83 vCPU-minutes."]}}